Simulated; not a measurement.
{"formula": "Ba2Pd6SiP", "space_group": "R-3m", "property": "optical response and colour of a metal", "method": {"name": "r²SCAN", "program": "dft", "known_error": "In our tests on 21 metals, its reflectance near 633 nm missed the measured one by 4 percentage points in the median, but by 19 to 28 in copper, TiN and AuAl₂, and in an earlier test by 38 in VN."}, "notes": ["The spectrum is that of independent particles, without local fields or spin–orbit coupling. The free electrons' damping isn't calculated, but taken as 0.1 eV. The transitions between bands are smeared by 0.1 eV, and their lifetimes, which would smooth peaks and dips, are left out.", "A reflectance is a flat surface's at normal incidence, and the colour is that of its mirror reflection in daylight. They and ε are means over polarisations. The film is free-standing and has that mean ε, and the sunlight is AM1.5G. The sphere is far smaller than the wavelength, and a value for a range is a mean over photon energy.", "The lowest plasmon is taken as the first energy at which ε₁ rises through zero with an ε₂ under 2, or under 5 if that zero is sharp. The strongest peak of energy loss can lie far higher. Over 8 eV ε₁ often grazes zero, so the plasmon can be many eV wide, and another zero could have counted. Its energy hasn't been tested against measurement."], "structure": {"cell": {"a": 6.565, "c": 16.536}, "sites": [["Ba", "6c", 0, 0, 0.2857], ["Pd", "18h", 0.1398, 0.8602, 0.1117], ["Si", "3a", 0, 0, 0], ["P", "3b", 0, 0, 0.5]], "relaxed_in": "r²SCAN", "starting_structure": "a calculated one from the Alexandria database"}, "values": {"unscreened_plasma_energy_of_free_electrons_eV": 2.97, "least_unscreened_plasma_energy_over_polarisations_eV": 2.4, "polarisation_of_plasmon_and_onset": "across c", "lowest_plasmon_eV": 10.77, "interband_onset_eV": null, "reflectance_percent": {"450 nm": 47, "550 nm": 46, "633 nm": 46, "650 nm": 45}, "permittivity_at_633_nm": {"ε1": 4.9, "ε2": 16}, "interband_ε2": {"0.5 eV": 24, "0.75 eV": 36, "1 eV": 27, "1.25 eV": 11, "1.5 eV": 14, "2 eV": 16, "3 eV": 11, "5 eV": 5.0}, "colour_CIELAB": {"L*": 74, "a*": 2, "b*": -1, "C*": 2}, "sunlight_absorbed_by_an_opaque_piece_percent": 51, "daylight_through_a_10_nm_film_percent": 30, "width_of_hyperbolic_range_eV": 0.0, "absorption_of_a_small_sphere_in_water_um2_per_um3": {"400 to 700 nm": 18, "700 to 1350 nm": 7.5}, "mean_interband_ε2_from_800_to_2500_nm": 23}, "ground_state": {"method": "r²SCAN", "program": "dft", "energy_above_hull_meV_per_atom": 0, "magnetic_order": "none"}, "notes_on_the_results": {"notes": ["The free electrons' plasma energy is 2.97 eV (3.2 across c and 2.4 along c). The plasmon is given for light polarised across c, where the crystal conducts best. That polarisation's ε₁ first rises through zero at 0.52 eV, but with an ε₂ of 32 that is too damped to count as a plasmon. The lowest zero that is sharp, or has little loss, is the plasmon at 10.77 eV.", "Up to 8 eV, the mean ε₂ of the transitions between bands has local peaks of 37 at 0.8 eV and 16 at 2.0 eV. For light polarised across c, the ε₂ of the transitions between bands is already over 1 at 0.3 eV, the lowest energy that is looked at, so no onset is given. A clear window, in which it stays under 1 just above the plasmon, is looked for only where the plasmon lies under 5 eV.", "The absorption of a small sphere of it in water has no strong, clear peak between 0.5 and 5 eV, but rises to 61 μm² per μm³ by 5 eV. The sphere's plasmon needs ε₁ near −3.5 and a small ε₂.", "From 7.44 eV to 7.67 eV, ε₁ is negative for one polarisation and positive for another, and that is the widest of several such stretches. But to count as hyperbolic it has to be larger in size than ε₂ in both, and no such range is 0.05 eV wide. Within that stretch it comes nearest at 7.60 eV, where ε is −0.21 + 4.3i across c and 0.32 + 5.2i along c."]}, "run_times": {"this_property": ["r²SCAN single point with independent-particle optics (10 atoms, 7×7×7 k-mesh, 99 empty bands, k·p interpolation between the k-points): 37 min on 4 vCPUs (AMD EPYC)."]}}